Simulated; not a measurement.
{"formula": "NiI2", "space_group": "R-3m", "property": "relaxed structure and ground state", "method": {"name": "rVV10", "program": "VASP 6.6.1", "in_general": "The crystal is relaxed with density functional theory in VASP, a plane-wave PAW code, using rVV10, a nonlocal van der Waals functional, with spin. DFT starts from a learned potential's guess (PET-MAD or PET-OMat) where that lies near the starting structure, and from the starting structure too where the guess goes far. A few collinear magnetic orders are tried wherever a moment survives, and the relaxation keeps the starting symmetry unless such an order lowers it. All this is at 0 K, for perfectly ordered crystals, without zero-point energy, spin–orbit coupling or a Hubbard U. VASP gives the energies, forces and stresses, and our own optimiser moves the atoms and the cell, with the stress corrected for the finite cutoff.", "caveats": ["Spin–orbit coupling, which is left out, may narrow or close this gap. In our tests on 207 iodides, pooled over methods from PBE and r²SCAN to hybrids and G₀W₀, it took 0.2 eV off the gap in the median, and up to 0.5.", "This functional's exchange is a GGA's, which makes a magnetic insulator's gap far too narrow, or closes it. In our test rev-vdW-DF2 gave NiCl₂ 1.0 eV, where HSE06 gave 4.2."]}, "notes": ["This functional's exchange is a GGA's, which makes a magnetic insulator's gap far too narrow, or closes it. In our test rev-vdW-DF2 gave NiCl₂ 1.0 eV, where HSE06 gave 4.2."], "structure": {"cell": {"a": 3.992, "c": 19.29}, "sites": [["Ni", "3a", 0, 0, 0], ["I", "6c", 0, 0, 0.2536]], "relaxed_in": "rVV10", "starting_structure": "a calculated one from the Materials Project", "before_relaxation": {"space_group": "R-3m", "cell": {"a": 3.955, "c": 21.024}, "sites": [["Ni", "3a", 0, 0, 0], ["I", "6c", 0, 0, 0.2605]]}}, "values": {"volume_Å3_per_atom": 29.58, "density_g_per_cm3": 5.85, "formation_energy_eV_per_atom": -0.122, "band_gap_eV": 0.36, "least_direct_gap_eV": 0.62, "magnetic_order": "antiferromagnetic", "net_spin_moment_μB_per_formula_unit": 0.0, "largest_atomic_spin_moment_μB": 1.24}, "notes_on_the_results": {"notes": ["Relaxed NiI₂: space group R-3m, 3 atoms in the primitive cell, 29.58 Å³ per atom, 5.85 g/cm³", "Neighbours: Ni has 6 I at 2.77 Å [NiI₆ octahedron]. I has 3 Ni at 2.77 Å. The shortest Ni–Ni distance is 3.99 Å.", "The strongest bonds, judged by their lengths, form layers, and the shortest contact between those is I–I at 4.07 Å.", "Formation energy: −0.122 eV per atom, from ferromagnetic fcc Ni (space group Fm-3m) and solid I₂ (space group Cmce).", "Magnetism: antiferromagnetic, with no net moment. Spins are parallel out to 3.99 Å, and opposed in all of the Ni–Ni pairs at 6.83 Å and in none at 6.91 Å. The spins form alternating (001) layers, 6.4 Å apart. The moments within atomic spheres, whose radii are about 0.4 of each atom's shortest bond and so grow with it, are Ni ±1.24, I ±0.20 μB.", "This is the lowest state found from 13 collinear starts. On one structure close to the final one, rougher runs with fewer k-points give the states these energies in meV per Ni, by the share of Ni–Ni pairs that are opposed: this order (none at 3.99 Å and all at 6.83 Å), −37; 2/3 at 3.99 Å and 1/3 at 6.83 Å, −11.4; parallel, 0; 2/3 at 3.99 Å and 2/3 at 6.83 Å, +15.7. With each relaxed and with the full k-points, this state lies 33 meV per Ni below parallel spins.", "Band gap (rVV10): 0.36 eV, indirect. The least direct gap is 0.62 eV. That is in the zone of the magnetic cell, which is twice as large as the crystal's primitive cell and folds its bands. Spin–orbit coupling, which is left out, may narrow or close this gap. In our tests on 207 iodides, pooled over methods from PBE and r²SCAN to hybrids and G₀W₀, it took 0.2 eV off the gap in the median, and up to 0.5."]}, "run_times": {"this_calculation": ["VASP, rVV10 single point, 17 runs (light settings): from 16 s (3 atoms, 200 k-points) to 80 s (6 atoms, 100 k-points, spin-polarised) on 16 vCPUs, summing to 12 min.", "The learned potential PET-OMat, finite-difference Hessian to precondition DFT's relaxation, 8 runs: from 8 s to 12 s (both of those: 3 atoms) on 4 vCPUs (AMD EPYC), summing to 77 s.", "VASP, rVV10 relaxation, 8 runs: from 1.8 min (3 atoms, 256 k-points, 4 steps) to 4.6 min (6 atoms, 100 k-points, spin-polarised, 4 steps) on 16 vCPUs, summing to 26 min.", "VASP, rVV10 single point with band energies (6 atoms, 128 k-points, bands at 151 k-points, spin-polarised): 3.4 min on 16 vCPUs (AMD EPYC).", "Together these used 11 vCPU-hours."]}}